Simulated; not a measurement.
{"fragment": "SiH3CH3", "formula": "SiCH6", "covered_by": "F*, 24 in the cell, or 17.7 a nm²", "face": "Mo₃Si(110)", "about": "Part of a network of reactions for the thermal atomic layer deposition of Mo3Si on itself. The slab was cut from the crystal at rev-vdW-DF2's lattice (a = 4.891 Å), and is 6.7 Å thick, with its lowest 44% of atoms held and Si outermost. In rev-vdW-DF2 it had the lowest surface energy of 15 endings of 5 low-index faces that aren't polar, each in its smallest cell, at chemical potentials midway between those of the film's equilibria with its two neighbouring solids. In rev-vdW-DF2's tests of this slab with Cl, CO and an adatom, a finer k-mesh than the energies' moved an energy of adsorption by up to 0.008 eV (0.5%), a wider cell (where the site was the same) by 0.005 eV (0.3%), and more held layers by 0.05 eV (3.1%), where the percentages are of those energies' mean size.", "method": "Plane-wave PAW DFT in our DFT code. rev-vdW-DF2 made the structures and vibrations, from starts that learned potentials proposed, and r²SCAN+rVV10, optB88-vdW and RPBE are single points on those structures. optB88-vdW is close kin to rev-vdW-DF2, so their agreement shows little. RPBE has no dispersion, so it binds large fragments too weakly, to the slab and to each other. A star marks what is adsorbed. Energies are electronic, with no zero-point energy unless they say so. PET-MAD ran with D3 dispersion. The slab is Mo48Si24, with its lowest 32 atoms held, in a cell of 1.35 nm² by 25 Å, with a dipole correction. Its k-mesh is 2×2 shifted for structures and 3×3 shifted for energies, which are extrapolated from a Gaussian smearing of 0.2 eV. Each energy had a search for lower electronic states. rev-vdW-DF2's also tested for a magnet, and the other methods have spin only where it found one. In a bond or a structure the slab's atoms are marked (s) and the layer's (l), and z is from the slab's highest atom under the layer alone. Atoms count as bonded within 1.22 times the sum of their covalent radii plus 0.1 Å, and hollows of different stacking aren't told apart. Wavenumbers are with the slab held still, so by the reduced mass the stretch of a bond to one of its atoms is too low, by up to about half where that atom is much the lighter. The layer is held still too, so the stretch of a heavy atom's bond to one of its light atoms can be several times too low. The layer's copies are spectators, and whatever the equation names is added to them. Every structure has that same count, which stay whole on the slab but are arranged anew, and its energy is taken against the layer alone, as its own search arranged it, which needn't be the lowest way. What is added can squeeze the spectators into the rest of a small cell, which can cost more than on a wide face at this coverage. Only a metal atom that is added, bare or in a complex, may bond to spectators, and not if one of its ligands is their like. Any other bond to one counts as another species, and so as another step. Whether such a layer would form, or last at a process's temperature, isn't tested here.", "the_layer_alone_in_rev-vdW-DF2": {"copies_by_their_bonds": {"F to 1 Mo and 1 Si": 16, "F to 1 Si": 8}, "it_rebuilds_the_face": "It moves atoms of the slab by up to about 0.9 Å."}, "known_errors": ["Against 9 binding energies of H, O and small molecules on Ru, Rh and Ir, derived from measurements, the mean absolute error was 0.33 eV (29% of the mean size) in rev-vdW-DF2, 0.49 (43%) in r²SCAN+rVV10, 0.33 (29%) in optB88-vdW and 0.29 (25%) in RPBE. In rev-vdW-DF2, all of them were too strong. RPBE's error is mostly that of NH₃ and two alkanes, which it binds too weakly or not at all. In rev-vdW-DF2, 7 differences between them of over 0.2 eV (0.61 on average) were 25% off, and 100% had the right sign. So rev-vdW-DF2 missed our pass mark (0.2 eV and 25%, with differences under 50% off and 85% right in sign). Trends between faces are barely tested. No measured case had a halogen, a precursor or a large ligand, or was on Mo or a compound.", "That check is of clean faces. Among spectators only two values were checked, water's binding among O on Ru and CO's barrier to burning among O on Rh (with 0.44 of a layer, against the measured 0.5), and the mean absolute error was 0.18 eV (20% of the mean size) in rev-vdW-DF2, 0.33 (37%) in r²SCAN+rVV10, 0.18 (21%) in optB88-vdW and 0.27 (30%) in RPBE. These are too few for a pass.", "A lower arrangement may exist. A fragment that is no step's reactant has seldom had such a start.", "Of 161 random states and tops on covered faces, a search twice as long from another seed found one lower by over 0.1 eV for 29 (18%), by 1.12 eV at most, and only a higher one for 25. It found one for 1 of the 2 that had none.", "In 14 random cases with no spin in the narrower cells, VASP's r²SCAN+rVV10 gave the saddles' heights over their two ends within 0.008 eV of this program's on average (1.0% of their mean size), and 0.04 eV at worst."], "search": "The learned potential PET-MAD relaxed 112 starts, and then 144 changes to the lowest. The starts brought the free molecule down onto the layer or into a hole in it, or took its poses from the clean face, so a lower form may lie behind a barrier. Some were set aside, as one of the slab's atoms left its site (48 starts); it bonded to a spectator (1 start). Another learned potential relaxed the lowest again. DFT relaxed 5 of the proposed structures.", "reaction": "SiH3CH3(g) → SiH3CH3*", "its_energy_eV": {"covered": {"rev-vdW-DF2": -0.25, "r²SCAN+rVV10": -0.25, "optB88-vdW": -0.37, "RPBE": 0.12, "range": "0.49 eV, 198% of their mean size (0.12 eV without RPBE)", "signs": "differ, but only by RPBE's"}, "clean": {"rev-vdW-DF2": -1.43, "r²SCAN+rVV10": -1.54, "optB88-vdW": -1.3, "RPBE": -0.75}}, "rise_from_the_clean_face_eV": {"rev-vdW-DF2": 1.18, "r²SCAN+rVV10": 1.29, "optB88-vdW": 0.93, "RPBE": 0.87, "range": "0.42 eV, 39% of their mean size (0.36 eV without RPBE)", "signs": "agree"}, "in_rev-vdW-DF2": {"bonded": "it lies clear of the slab", "bonded_on_the_clean_face": "Si to 2 Mo and 2 Si; H to 1 Mo (×2)", "bonds_to_the_slab_Å": "none, and the nearest contact is 3.62 Å", "own_bonds_Å": {"C1–H2": 1.1, "C1–H3": 1.1, "C1–H4": 1.1, "C1–Si5": 1.88, "Si5–H6": 1.49, "Si5–H7": 1.5, "Si5–H8": 1.49}, "bader_charge_e": 0.03, "bader_charges_e": {"C1": -0.71, "H2": 0.02, "H3": 0.02, "H4": 0.01, "Si5": 2.67, "H6": -0.66, "H7": -0.66, "H8": -0.66}, "work_function_eV": {"the_layer_alone": 6.38, "with_it": 6.37}, "wavenumbers_cm-1": "28 34 50 63 66 100 204 508 513 683 858 859 915 931 936 1246 1412 1413 2158 2158 2162 2955 3026 3035", "to_the_nearest_spectators_Å": ["H4–F(l) 2.67", "H4–F(l) 2.68", "H7–F(l) 2.80"], "structure_Å": "C1 0.00 0.00 3.65; H2 -0.71 0.17 4.47; H3 0.70 0.85 3.61; H4 -0.57 -0.01 2.71; Si5 0.92 -1.62 3.90; H6 -0.02 -2.78 3.77; H7 2.00 -1.78 2.88; H8 1.55 -1.66 5.25; F(l) -0.67 1.41 0.45; F(l) -2.07 -0.71 0.60; F(l) 3.33 -1.42 0.45"}, "notes": ["SiH3CH3* is bound differently on the clean face (Si to 2 Mo and 2 Si; H to 1 Mo (×2)), so the two faces' values are of unlike states."], "notes_on_the_results": {"doubts": ["SiH3CH3*, with the layer, moves an atom of the slab by about 0.94 Å, so it doesn't simply lie on the face as that was cut."]}, "run_times": ["a search for a fragment's layers with the learned potential PET-MAD (104 atoms): 5,550 s on 16 vCPUs (AMD EPYC).", "anneals by molecular dynamics, and relaxations with a learned potential, and not DFT (96 atoms): 98 s on one shared H100.", "relaxations with a learned potential, and not DFT, 2 runs (96 to 104 atoms): 2 s each on one shared H100.", "rev-vdW-DF2 relaxation of a slab in our DFT code, 9 runs (96 to 104 atoms): 118 to 699 s each on 16 vCPUs (AMD EPYC, Intel Xeon).", "rev-vdW-DF2 single point on a slab in our DFT code, with a search for lower electronic states, 4 runs (96 to 104 atoms): 72 to 603 s each on 16 vCPUs (AMD EPYC, Intel Xeon).", "a search for a fragment's poses with the learned potential PET-MAD (80 atoms): 609 s on 16 vCPUs (AMD EPYC).", "a search for a fragment's poses among spectators with the learned potential PET-MAD (104 atoms): 1,236 s on 16 vCPUs (AMD EPYC).", "r²SCAN+rVV10 single point on a slab in our DFT code, with a search for lower electronic states, 2 runs (96 to 104 atoms): 349 to 466 s each on 16 vCPUs (Intel Xeon).", "optB88-vdW single point on a slab in our DFT code, with a search for lower electronic states, 2 runs (96 to 104 atoms): 74 to 112 s each on 16 vCPUs (Intel Xeon).", "RPBE single point on a slab in our DFT code, with a search for lower electronic states, 2 runs (96 to 104 atoms): 52 to 57 s each on 16 vCPUs (AMD EPYC).", "rev-vdW-DF2 force constants of an adsorbate by finite differences in our DFT code, 2 runs (104 atoms): 642 to 862 s each on 16 vCPUs (AMD EPYC, Intel Xeon)."]}